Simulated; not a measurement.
{"formula": "CsCeAgS3", "space_group": "Cmcm", "property": "effective masses", "method": {"name": "r²SCAN+rVV10 without spin–orbit coupling or phonons, as the bare bands' conductivity masses, averaged over each edge's carriers at 300 K", "program": "The DFT code and BoltzTraP2 26.3.1"}, "notes": ["A carrier's mass is the harmonic mean over directions.", "The distance to the next band is the least at one k-point, among the states within 0.1 eV of the edge.", "A density-of-states mass gives the effective density of states at 300 K, and can lie under the conductivity mass where a band isn't parabolic.", "Values are capped at 50 mₑ. A heavier mass is only rough, and the interpolation's noise can make it far too light.", "Coordinates of k are in the reciprocal axes of the conventional cell.", "The remaining notes are on the crystal's structure and ground state.", "r²SCAN leaves the 4f electron of trivalent Ce at the Fermi level, which can make an insulator a metal. A partly filled 4f shell has several states in r²SCAN, and a calculation can end in one that is up to 0.1 eV per atom above the lowest.", "r²SCAN+rVV10 puts Cu's and Ag's filled d levels too high, so such a compound's gap is typically 0.6 to 1.1 eV too narrow, and can close."], "caution": "Some of these results are doubtful; see the notes after them.", "structure": {"cell": {"a": 4.149, "b": 15.026, "c": 10.567}, "sites": [["Cs", "4c", 0, 0.2589, 0.25], ["Ag", "4c", 0, 0.5428, 0.25], ["Ce", "4a", 0, 0, 0], ["S", "4c", 0, 0.9446, 0.25], ["S", "8f", 0, 0.3824, 0.5408]], "relaxed_in": "r²SCAN+rVV10", "starting_structure": "a calculated one, made by putting other elements into a structure from the Materials Project or the Crystallography Open Database and relaxing it with the learned potential PET-OMat"}, "values": {"electron_mass_mₑ": "over 50", "electron_masses_by_direction_mₑ": {"along a": 35, "along c": "over 50", "along b": "over 50"}, "electron_density_of_states_mass_mₑ": 32, "effective_density_of_conduction_states_at_300_K_per_cm3": 4.6e+21, "conduction_bottom_at": "near k = (0, 0.98, 0.22)", "distance_to_the_next_conduction_band_eV": 0.0, "hole_mass_mₑ": 1.6, "hole_masses_by_direction_mₑ": {"along a": 1.1, "along c": 2.0, "along b": 2.3}, "hole_density_of_states_mass_mₑ": 2.5, "effective_density_of_valence_states_at_300_K_per_cm3": 9.8e+19, "valence_top_at": "near k = (0, 0.98, 0.22)", "distance_to_the_next_valence_band_eV": 0.0}, "ground_state": {"method": "r²SCAN+rVV10", "program": "dft", "energy_above_hull_meV_per_atom": 0, "magnetic_order": "none"}, "notes_on_the_results": {"notes": ["Electrons, whose edge lies at a point near k = (0, 0.98, 0.22): 34.7 mₑ along a, 81 along c and 1800 along b, with a harmonic mean of 72. Their density-of-states mass, with all bands and valleys, is 32.1 mₑ. At the edge's own wavevector, the next band lies 0.01 eV higher. Among the states within 0.1 eV of the edge, that vertical distance falls to zero.", "HSE06 puts the conduction bottom at zone-boundary point k = (0.5, 0.5, 0), so the electrons' masses may differ from these.", "The gap of these bands, 1.01 eV, is well under HSE06's with spin–orbit coupling, 1.72, so their edges may be other states than the real ones, or have other shapes.", "The conduction band may be cerium's 4f, which r²SCAN misplaces.", "The remaining notes are on the crystal's structure and ground state.", "Its Ce comes out tetravalent, with no moment, which is doubtful in a compound without N, O, F or Cl: in our tests Ce was trivalent in all 30 such compounds that had a gap and a measured structure, though most of their formulas ask for that. So the real crystal, if it exists, may have moments on Ce, and then a narrower gap or none, whatever the method's usual error."], "on_the_method": {"known_error": "We have no test on bands as narrow as its electrons', whose masses depend strongly on the functional, and whose real carriers often hop as small polarons."}}, "run_times": {"this_property": ["r²SCAN+rVV10 single point with band energies, 6 runs (12 atoms, 48 k-points): from 6 s (bands at 42 k-points) to 29 s (bands at 320 k-points) on 16 vCPUs, summing to 1.9 min.", "r²SCAN+rVV10 single point with band energies (12 atoms, 48 k-points, bands at 1 k-point): 21 s on 4 vCPUs (Intel Xeon).", "BoltzTraP2, band interpolation and Boltzmann transport (12 atoms, 19 bands, 634 irreducible k-points): 22 s on 4 vCPUs (AMD EPYC).", "Together these used 33 vCPU-minutes."]}}